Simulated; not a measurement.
{"material": "amorphous Si₈₁Mg₁₉ oxide", "family": "silicate glasses and oxynitrides", "design": {"base": "Si", "second": "Mg", "second_percent": 19, "third": null, "third_percent": 0, "fourth": null, "fourth_percent": 0, "nitrogen": 0}, "nominal_atomic_percent": {"Mg": 6.76, "O": 64.41, "Si": 28.83}, "method": "One cell of this glass, which learned potentials quenched from the melt and DFT then relaxed. One cell's values scatter about the glass's. Springs kept the hot anions from pairing. So fast a quench leaves more disorder than a real glass has, and the composition may really crystallise or unmix. VASP then calculated the cells in r²SCAN+rVV10 at one k-point, without spin. A cell counts as relaxed if no force is over 0.15 eV/Å. A learned potential proposes how the ions follow a strain or a field, and directions in which it slides are pinned. That can leave one cell's modulus a fifth too high. The moduli are Voigt's averages, an upper bound. Neighbours are counted within 1.32 times the cation's usual distance to its three nearest anions, and their means are over the cations. The mean bond length averages each kind of bond's median. The formation energy is from the elements' crystals and molecules, whose runs had their own cutoff and k-meshes, with no correction. The electrons' responses are plain r²SCAN's. The spectrum is of independent electrons on a finer mesh, with the empty bands raised by HSE06's shift. Tauc's line is fitted where α is 30,000 to 200,000 per cm, and no gap is given where it ends well below the cells' lowest transitions. The index is at 633 nm, from ε∞ in a finite field, with that spectrum's dispersion.", "check_against_measurements": {"summary": "Against measurements on dense films and bulk glasses of oxides and oxynitrides, this method's mean error, and its root-mean-square error in a change, were: density 1% low and 5% (45 cases); Young's modulus 18% low and 21% (29 cases); index 1% high and 3% (34 cases); dielectric constant κ 3% low and 37% (76 cases); Tauc gap 13% low and 23% (31 cases, and 1 with no value). Over amorphous materials of all sorts, they were 1% high and 2% for 50 bond lengths, and 1% high and 13% for 53 coordination numbers. No formation energy or thermal conductivity was compared.", "properties": {"density": {"bar": "met", "least_change_taken_as_resolved": "12%"}, "Young's modulus": {"bar": "missed, with an error in a change of 21% (23% among films), against a bar of 11% and 64% for predicting no change", "least_change_taken_as_resolved": "26%"}, "refractive index": {"bar": "missed, with an error in a change of 4.1% among films, against a bar of 3.5% and 19% for predicting no change", "least_change_taken_as_resolved": "7%"}, "dielectric constant κ": {"bar": "missed, with an error in a change of 37% (45% among films), against a bar of 15% and 90% for predicting no change", "least_change_taken_as_resolved": "57%"}, "Tauc gap": {"bar": "missed, with an error in a change of 23%, against a bar of 9% and 39% for predicting no change", "least_change_taken_as_resolved": "26%"}, "mean bond length": {"bar": "missed, with an error in a change of 2.7% among films, against a bar of 2% and 22% for predicting no change", "least_change_taken_as_resolved": "4%"}, "mean coordination number": {"bar": "missed, with an error in a change of 13% (15% among films), against a bar of 10% and 69% for predicting no change", "least_change_taken_as_resolved": "17%"}}}, "atoms_in_the_cell": {"Mg": 7, "O": 65, "Si": 29}, "density_g_per_cm3": 2.494, "youngs_modulus_gpa": 75.654, "mean_coordination": 4.222, "mean_bond_length_angstrom": 1.719, "formation_energy_ev_per_atom": -2.955, "static_dielectric_constant": 5.002, "refractive_index": 1.525, "tauc_gap_ev": 6.909, "bulk_modulus_gpa": 46.689, "shear_modulus_gpa": 30.755, "electronic_dielectric_constant": 2.298, "hse06_gap_between_levels_at_gamma_ev": 6.098, "failures": [], "structure_from_the_learned_potential": {"cubic_cell_side_angstrom": 11.08, "positions_angstrom": {"Mg": [[5.121, 5.477, 1.065], [5.861, 8.78, 5.201], [7.438, 4.552, 2.037], [0.686, 5.097, 9.089], [9.345, 3.158, 10.063], [6.858, 2.31, 10.85], [2.36, 6.38, 10.541]], "O": [[2.283, 10.743, 0.913], [10.84, 3.378, 8.823], [0.686, 9.53, 10.32], [9.126, 5.649, 9.853], [1.782, 4.415, 10.676], [9.577, 0.554, 5.024], [7.458, 3.777, 9.701], [9.804, 2.703, 6.522], [7.643, 5.206, 4.811], [5.872, 2.355, 3.314], [10.487, 3.47, 0.775], [8.865, 6.121, 2.528], [8.512, 1.384, 9.92], [5.473, 3.375, 0.906], [0.894, 1.563, 4.476], [3.194, 6.262, 2.107], [9.973, 8.085, 9.074], [2.853, 0.16, 5.716], [6.489, 10.044, 0.895], [1.044, 1.608, 7.096], [1.069, 4.19, 6.815], [4.376, 6.298, 10.483], [2.651, 8.196, 0.388], [1.596, 2.22, 1.117], [0.257, 10.41, 3.433], [0.49, 8.085, 4.74], [3.995, 1.347, 1.821], [7.55, 8.284, 2.417], [10.396, 8.27, 2.415], [3.648, 3.781, 2.7], [9.13, 3.907, 3.257], [5.21, 1.28, 5.657], [3.218, 10.044, 9.639], [2.069, 8.572, 2.836], [5.496, 3.949, 5.283], [2.75, 7.52, 6.309], [5.961, 9.842, 3.657], [1.014, 9.03, 7.778], [10.126, 1.524, 2.601], [10.14, 10.691, 8.643], [10.649, 5.41, 4.631], [0.299, 6.484, 10.66], [5.848, 5.409, 3.0], [6.71, 6.336, 9.098], [5.542, 0.256, 10.017], [3.27, 1.471, 10.337], [9.027, 7.715, 0.367], [1.206, 4.581, 2.205], [9.096, 7.139, 4.932], [7.001, 5.629, 0.485], [4.777, 8.287, 1.974], [2.361, 5.17, 4.525], [4.694, 7.218, 7.948], [7.568, 2.243, 5.307], [5.263, 6.641, 5.406], [0.149, 6.773, 6.833], [8.218, 0.673, 7.339], [1.928, 6.599, 8.634], [4.075, 0.798, 7.896], [8.133, 2.821, 1.207], [5.011, 9.801, 6.487], [5.611, 8.593, 9.981], [7.712, 10.057, 9.447], [2.851, 2.786, 5.575], [3.559, 5.072, 6.792]], "Si": [[2.191, 9.642, 10.82], [8.778, 1.52, 6.071], [6.019, 2.433, 4.934], [9.09, 5.505, 4.069], [3.212, 7.913, 1.925], [9.934, 7.017, 10.308], [8.957, 7.645, 1.972], [2.772, 1.203, 0.785], [4.351, 0.142, 6.415], [10.969, 9.347, 8.911], [9.499, 2.897, 2.039], [7.508, 5.33, 10.07], [1.048, 3.719, 0.825], [6.194, 9.178, 2.253], [0.522, 8.839, 3.328], [6.386, 9.942, 10.355], [0.106, 2.924, 7.325], [4.017, 0.37, 9.416], [10.635, 6.905, 5.336], [4.062, 6.603, 6.629], [5.32, 7.09, 9.429], [6.052, 5.318, 4.591], [1.916, 1.457, 5.72], [2.575, 4.944, 2.948], [8.632, 0.199, 8.858], [4.772, 2.715, 2.192], [1.504, 7.52, 7.392], [2.443, 4.301, 5.915], [10.716, 0.737, 3.884]]}}, "structure_relaxed_by_dft": {"cubic_cell_side_angstrom": 11.047, "positions_angstrom": {"Mg": [[5.104, 5.462, 1.055], [5.867, 8.754, 5.201], [7.408, 4.532, 2.021], [0.707, 5.072, 9.042], [9.308, 3.156, 10.039], [6.82, 2.299, 10.798], [2.354, 6.364, 10.514]], "O": [[2.253, 10.709, 0.914], [10.821, 3.349, 8.824], [0.675, 9.48, 10.282], [9.101, 5.619, 9.817], [1.791, 4.405, 10.643], [9.536, 0.552, 5.012], [7.422, 3.758, 9.648], [9.78, 2.7, 6.517], [7.619, 5.179, 4.812], [5.87, 2.362, 3.299], [10.45, 3.468, 0.77], [8.84, 6.09, 2.51], [8.485, 1.38, 9.899], [5.452, 3.372, 0.897], [0.882, 1.57, 4.458], [3.198, 6.245, 2.109], [9.936, 8.053, 9.022], [2.843, 0.14, 5.67], [6.485, 10.04, 0.902], [1.049, 1.584, 7.082], [1.078, 4.174, 6.819], [4.363, 6.275, 10.451], [2.651, 8.169, 0.396], [1.586, 2.223, 1.137], [0.244, 10.368, 3.436], [0.493, 8.045, 4.738], [3.991, 1.327, 1.814], [7.544, 8.266, 2.416], [10.391, 8.216, 2.399], [3.628, 3.76, 2.699], [9.087, 3.879, 3.246], [5.195, 1.266, 5.629], [3.205, 10.008, 9.606], [2.081, 8.556, 2.846], [5.457, 3.943, 5.27], [2.735, 7.498, 6.268], [5.965, 9.834, 3.666], [1.009, 9.018, 7.729], [10.088, 1.501, 2.576], [10.113, 10.671, 8.608], [10.613, 5.371, 4.629], [0.305, 6.463, 10.621], [5.831, 5.399, 2.987], [6.69, 6.323, 9.046], [5.519, 0.262, 9.982], [3.238, 1.472, 10.302], [8.999, 7.696, 0.352], [1.194, 4.59, 2.205], [9.062, 7.121, 4.907], [6.977, 5.613, 0.471], [4.78, 8.279, 1.977], [2.365, 5.167, 4.528], [4.669, 7.231, 7.926], [7.546, 2.262, 5.299], [5.25, 6.632, 5.389], [0.144, 6.737, 6.828], [8.176, 0.68, 7.32], [1.941, 6.596, 8.611], [4.038, 0.81, 7.858], [8.101, 2.811, 1.181], [5.005, 9.762, 6.494], [5.592, 8.567, 9.978], [7.686, 10.021, 9.411], [2.852, 2.773, 5.561], [3.563, 5.061, 6.796]], "Si": [[2.177, 9.606, 10.788], [8.747, 1.527, 6.057], [5.996, 2.432, 4.922], [9.058, 5.476, 4.055], [3.219, 7.897, 1.931], [9.905, 6.991, 10.263], [8.941, 7.617, 1.957], [2.753, 1.199, 0.789], [4.332, 0.131, 6.387], [10.931, 9.318, 8.868], [9.462, 2.877, 2.024], [7.481, 5.311, 10.02], [1.043, 3.72, 0.827], [6.195, 9.169, 2.26], [0.53, 8.803, 3.328], [6.368, 9.919, 10.332], [0.117, 2.902, 7.323], [3.991, 0.376, 9.377], [10.595, 6.869, 5.332], [4.049, 6.596, 6.613], [5.301, 7.076, 9.4], [6.03, 5.306, 4.58], [1.913, 1.444, 5.696], [2.569, 4.933, 2.951], [8.602, 0.201, 8.832], [4.758, 2.704, 2.183], [1.502, 7.504, 7.364], [2.453, 4.286, 5.914], [10.677, 0.732, 3.871]]}}, "run_times": ["melt and quench on the learned potential PET-MAD-S 1.6 (with VASP's single points, to correct its pressure), 6 runs (99 to 101 atoms): 4,911 to 7,705 s each on 4 vCPUs (AMD EPYC).", "r²SCAN+rVV10 relaxation in VASP, 6 runs (99 to 101 atoms): 241 to 731 s each on 16 vCPUs (AMD EPYC, Intel Xeon).", "r²SCAN response to a field in VASP, 4 runs (99 to 101 atoms): 830 to 1,248 s each on 16 vCPUs (AMD EPYC).", "r²SCAN+rVV10 force constants in VASP, 4 runs (99 to 101 atoms): 425 to 629 s each on 16 vCPUs (AMD EPYC).", "r²SCAN+rVV10 elastic constants in VASP, 6 runs (99 to 101 atoms): 661 to 1,110 s each on 16 vCPUs (AMD EPYC, Intel Xeon).", "HSE06 levels in VASP, 4 runs (99 to 101 atoms): 116 to 220 s each on 16 vCPUs (AMD EPYC, Intel Xeon).", "r²SCAN optical spectrum in VASP, 4 runs (99 to 101 atoms): 326 to 605 s each on 16 vCPUs (AMD EPYC, Intel Xeon).", "r²SCAN response to a field in VASP (again, by damped steps, as the Born charges had missed their sum rule), 2 runs (101 atoms): 1,341 to 1,586 s each on 16 vCPUs (AMD EPYC)."]}